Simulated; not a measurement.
{"property": "core-level binding energies and their shifts (XPS)", "surface": "Ru(0001), with a quarter layer of O in hcp hollows (2×2)", "species": "NMe3 (trimethylamine), adsorbed whole. Its N is bonded to 1 Ru of the surface.", "structure_from": "r²SCAN+rVV10 in our DFT code relaxed it, after a search with a learned potential. It's the lowest structure found in which the adsorbate stays whole, and its reactions, which may lead lower, weren't searched for. In that functional it lies at -1.52 eV from the clean slab and the free adsorbate.", "series": ["Core levels after adsorption of ammonia and the methylamines on Ru(0001), with a quarter layer of O in hcp hollows (2×2), changing the number of methyl groups", "Core levels after adsorption of NMe3 on metals with adsorbed O, changing the metal, with its usual cover of O", "Core levels after adsorption of NMe3 on the metals, nitrides and oxides that meet in selective deposition, changing the surface", "Core levels after adsorption of NMe3 on Ru(0001), changing how the surface is ended"], "slab": "The slab was cut from the bulk crystal, with 4 atomic layers. The lowest 2 are held at the bulk's places. Here its cell has 64 Ru, 4 O, 3 C, N and 9 H in all, on 1.01 nm², which makes 0.99 of the added species per nm².", "definition": "A binding energy is the energy that takes one electron out of that atom's core shell, with the other electrons relaxed and the nuclei held, as in the main line of an X-ray photoelectron spectrum (XPS). It counts from the Fermi level. For a shift from a gas, the clean face's work function is added. A shift is this line less the other, so that a positive one is a higher binding energy. Its initial-state part is the change in the depth of the shell's Kohn–Sham level without a hole, and its final-state part is the rest, which is negative where the hole is better screened. Satellites, multiplets and vibrations are left out.", "method": "Plane-wave PAW DFT in VASP 6.6.1, in r²SCAN, RPBE and PBEsol, all on that one structure, with a cutoff of 450 eV, real-space projectors, Gaussian smearing of 0.15 eV, a shifted 3×3 mesh, and the Coulomb kernel cut off across the vacuum. The PAW files are Ru, O, C, N_GW and H. Each energy is the difference of two self-consistent total energies, with and without the hole (ΔSCF). The hole is spherical and has no spin, and the rest of the core is frozen. The runs have no spin. The electron goes to the Fermi level. Our own classical correction, for a charge and its mirror image with the calculated dipole, takes out the repulsion of the hole's periodic images. Charges are Bader's, from critic2, and count the hole's own. They're only a rough guide to a shift, since a hole makes its atom's basin swell, and the border between two atoms of one element moves easily. So a species' gain of Bader electrons overstates what the hole draws from the slab, most of all where its atom is bonded to the surface. A bond here is a distance within about 0.4 Å of the sum of two covalent radii.", "scale": "The calculation gives only differences, so each functional is made to match one measured line of each element, which no shift depends on: N 1s at 405.52 eV in NH3 gas (as given by Jana and Herbert, 2023); C 1s at 290.84 eV in CH4 gas (as given by Wang and Chong, 2025); Ru 3d5/2 at 280 eV from the Fermi level in ruthenium (as given by the X-Ray Data Booklet).", "known_errors": "Our lab check was on faces of metals, clean and with atoms or small molecules. r²SCAN missed 19 measured shifts of the substrate's own top atoms by 0.07 eV on average, or 20% of their mean size (RPBE by 0.06 eV and PBEsol by 0.06 eV), and by 0.1 at most, and had the right sign in 15 of the 15 of 0.2 eV or more. It missed 34 binding energies by 0.20 eV on average, or 0.05% (RPBE by 0.26 eV and PBEsol by 0.27 eV), and by 0.7 at most. In a change of those from one species or surface to another it missed by 0.29 eV, or 23% of the changes' mean size. That met our own marks. It had no case like this one, with such a species on this sort of substrate, so these values' errors may be larger. On the molecules by which we chose the PAW files, r²SCAN's shifts differed on average from those of all-electron PySCF, whose whole core relaxes, by 0.04 eV for N (1%; 8 molecules; 0.02 eV in the final-state part alone), 0.05 eV for C (1%; 10 molecules; 0.03 eV in the final-state part alone) and 0.34 eV for Ru (5%; 3 molecules; 0.07 eV in the final-state part alone). In tests on Al, Cu or Ru, a line moved by 0.02 eV on average and 0.07 at most with the holes twice as far apart, at the same coverage (6 holes, in PBEsol); by 0.01 eV on average and 0.02 at most with a finer k-mesh (6 holes, in PBEsol); by 0.04 eV on average and 0.14 at most with a cutoff of 600 eV and exact projectors (6 holes, in r²SCAN). At the top of a tall species the holes' distance moved one by 0.11 eV. No thicker slab of a metal was tested. No shift of a surface species from a free molecule was checked against measurements, and such a one also has the error of the face's vacuum level. The lines are for this coverage, and include the field of the species in the other cells. In three PBEsol tests outside metals, a quarter of the coverage moved a line by 0.14 to 0.37 eV, or 14 to 27% of the species' change to the vacuum level. A line also depends on its structure: bonds 0.02 Å shorter moved one molecule's Hf 4f by 0.22 eV.", "substrate": {"about": "Its own lines are of a hole in a supercell of 96 atoms of the bulk crystal, at the slab's calculated lattice. The scales' crystals have lattices of their own, so even a pure metal's line can differ a little from the one that sets its scale.", "binding_energy_eV": {"Ru 3d5/2": {"r²SCAN": 279.99, "RPBE": 280.0, "PBEsol": 279.99}}, "clean_face's_work_function_eV": {"r²SCAN": 5.21, "RPBE": 5.02, "PBEsol": 5.3}, "work_function_with_the_species_in_r²SCAN_eV": 4.17}, "lines": [{"line": "N 1s", "atom": "N1", "which_is": "N in NMe3, bonded to 3 C, and to Ru of the surface", "atoms_like_it_with_itself": 1, "bond_lengths_ang": {"C": [1.48, 1.48, 1.48], "surface Ru": [2.41]}, "height_over_the_clean_face's_outermost_heavy_atom_ang": 1.3, "binding_energy_eV": {"r²SCAN": 399.75, "RPBE": 399.81, "PBEsol": 399.88}, "shifts": [{"from": "free NMe3's N bonded to 3 C", "eV": {"r²SCAN": 0.21, "RPBE": 0.1, "PBEsol": 0.27}, "initial-state_part_in_r²SCAN_eV": 2.88, "final-state_part_in_r²SCAN_eV": -2.67}], "in_r²SCAN": {"bader_charge_without_and_with_the_hole_e": [-1.08, -1.11], "species'_gain_of_bader_electrons_with_the_hole": 0.34, "correction_for_the_hole's_images_already_included_eV": -0.09}}, {"line": "C 1s", "atom": "C2", "which_is": "C in NMe3, bonded to 3 H and N", "atoms_like_it_with_itself": 3, "bond_lengths_ang": {"H": [1.09, 1.09, 1.1], "N": [1.48]}, "height_over_the_clean_face's_outermost_heavy_atom_ang": 1.9, "binding_energy_eV": {"r²SCAN": 285.31, "RPBE": 285.33, "PBEsol": 285.23}, "shifts": [{"from": "free NMe3's C bonded to 3 H and N", "eV": {"r²SCAN": -0.75, "RPBE": -0.86, "PBEsol": -0.74}, "initial-state_part_in_r²SCAN_eV": 1.44, "final-state_part_in_r²SCAN_eV": -2.19}], "in_r²SCAN": {"bader_charge_without_and_with_the_hole_e": [0.25, -0.81], "species'_gain_of_bader_electrons_with_the_hole": 0.3, "correction_for_the_hole's_images_already_included_eV": -0.11}}, {"line": "Ru 3d5/2", "atom": "Ru3", "which_is": "surface Ru bonded to 9 Ru, and to N of the species", "atoms_like_it_with_itself": 1, "bond_lengths_ang": {"Ru": "2.63 to 2.71", "species N": [2.41]}, "height_over_the_clean_face's_outermost_heavy_atom_ang": -1.1, "binding_energy_eV": {"r²SCAN": 279.62, "RPBE": 279.64, "PBEsol": 279.68}, "shifts": [{"from": "the substrate's own line", "eV": {"r²SCAN": -0.38, "RPBE": -0.36, "PBEsol": -0.31}, "initial-state_part_in_r²SCAN_eV": -0.34, "final-state_part_in_r²SCAN_eV": -0.04}], "in_r²SCAN": {"bader_charge_without_and_with_the_hole_e": [0.11, -0.17], "correction_for_the_hole's_images_already_included_eV": 0.0}}], "agreement_of_the_functionals": {"shifts_whose_sign_they_agree_on": 2, "shifts_whose_sign_they_disagree_on": 0, "other_shifts_within_0.1_eV_of_zero_in_one_or_more": 1, "their_mean_span": "0.12 eV, or 26% of the shifts' mean size"}, "clean_face's_top_atoms'_binding_energies_in_r²SCAN_eV": ["Ru bonded to O and 9 Ru, 1.1 Å deep: 280.10", "Ru bonded to 9 Ru, 1.2 Å deep: 279.49", "Ru bonded to 12 Ru, 3.2 Å deep: 280.20"], "structure": {"about": "In Å, with z along the outward normal. The atoms with lines are numbered, and the rest of the species and the slab's nearest atoms follow.", "cell_ang": [[10.788, 0.0, 0.0], [-5.394, 9.343, 0.0], [0.0, 0.0, 21.0]], "atoms": ["N1 0.00 0.00 0.00", "C2 1.19 0.69 0.55", "Ru3 -0.01 0.00 -2.41", "C -1.19 0.69 0.55", "C 0.00 -1.37 0.55", "H -1.20 1.72 0.23", "H -2.10 0.18 0.23", "H -1.14 0.66 1.65", "H 2.10 0.18 0.22", "H 1.14 0.66 1.65", "H 1.20 1.73 0.22", "H -0.89 -1.91 0.23", "H 0.00 -1.32 1.65", "H 0.89 -1.90 0.22", "O 2.71 -1.57 -1.31", "O 0.00 3.12 -1.31", "O -2.71 -1.57 -1.31", "Ru -0.01 -1.57 -4.52", "Ru -1.37 0.78 -4.52", "Ru 1.35 0.78 -4.52", "Ru -1.28 -2.40 -2.45", "Ru -2.72 0.08 -2.46", "Ru 1.27 -2.39 -2.46", "Ru -1.44 2.30 -2.46", "Ru 2.70 0.08 -2.46", "Ru 1.43 2.30 -2.46"]}, "run_times": ["the ground state of a slab in VASP, in PBEsol and then RPBE and then r²SCAN (81 atoms): 1,562 s on 16 vCPUs (AMD EPYC).", "a core hole of a slab in VASP, in PBEsol and then RPBE and then r²SCAN, 3 runs (81 atoms): 1,175 to 1,964 s each on 16 vCPUs (AMD EPYC, Intel Xeon)."]}